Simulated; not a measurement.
{"formula": "TlZnP3O9", "space_group": "Pbcm", "property": "band gap", "method": {"name": "HSE06, without phonons or spin–orbit coupling, but for the values that name the coupling", "program": "dft", "known_error": "In our tests on 56 compounds of Tl, Pb or Bi, HSE06 without spin–orbit coupling missed the measured gap by 0.5 eV on average, and was usually too wide."}, "notes": ["The change that spin–orbit coupling makes to the gap is from HSE06 made self-consistent with it.", "HSE06's band edges weren't searched for again with the coupling, so its gap with that may really be narrower.", "In our tests on 16 gaps under 4 eV, HSE06 with the coupling was 0.2 eV narrower than measured on average, and it can be 1 eV narrower in an ionic crystal.", "Coordinates of k are in the reciprocal axes of the conventional cell."], "caution": "The crystal's structure or ground state is in some doubt; see the notes after the results.", "structure": {"cell": {"a": 5.116, "b": 11.915, "c": 13.086}, "sites": [["Tl", "4d", 0.0399, 0.1234, 0.25], ["Zn", "4a", 0, 0, 0], ["P", "4c", 0.7476, 0.25, 0], ["P", "8e", 0.489, 0.0841, 0.6352], ["O", "4d", 0.4343, 0.8825, 0.25], ["O", "8e", 0.1037, 0.6562, 0.0475], ["O", "8e", 0.203, 0.0618, 0.629], ["O", "8e", 0.3258, 0.4958, 0.5986], ["O", "8e", 0.4526, 0.703, 0.5832]], "relaxed_in": "r²SCAN", "starting_structure": "a measured one from the Crystallography Open Database"}, "values": {"band_gap_eV": 5.7, "gap_type": "direct", "valence_top_at": "zone-boundary point k = (0.5, 0, 0)", "conduction_bottom_at": "zone-boundary point k = (0.5, 0, 0)", "least_direct_gap_eV": 5.7, "band_gap_with_spin_orbit_eV": 5.49, "least_direct_gap_with_spin_orbit_eV": 5.49}, "ground_state": {"method": "r²SCAN", "program": "dft", "energy_above_hull_meV_per_atom": 0, "band_gap_eV": 4.85, "band_gap_with_spin_orbit_eV": 4.63, "magnetic_order": "none"}, "notes_on_the_results": {"notes": ["The valence bands are as high at a point near k = (0.35, 0, 0), to within 0.01 eV.", "The remaining notes are on the crystal's structure and ground state.", "The ground state's band edges weren't searched for again with spin–orbit coupling, so its gap with that may be too wide."]}, "run_times": {"this_property": ["HSE06 single point with band energies, 2 runs (56 atoms): 24 s (6 k-points, bands at 2 k-points) and 34 s (8 k-points, bands at 5 k-points) on 32 vCPUs (AMD EPYC).", "HSE06+SOC single point with band energies (56 atoms, 6 k-points, bands at 2 k-points): 2.7 min on 32 vCPUs (AMD EPYC).", "Together these used 2.0 vCPU-hours."]}}